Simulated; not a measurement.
{"formula": "Li2PO2N", "space_group": "Cmc2_1", "property": "Bader charges", "method": {"name": "r²SCAN, with Bader's analysis of the density", "program": "our DFT code", "known_error": "In our tests on over 100 crystals, our DFT code's and VASP's mean charges of an element differed by 0.01 e in the median, and by about 0.3 e at most, in perchlorates, where our DFT code's match a calculation with all the electrons."}, "notes": ["A Bader charge is not an oxidation state: in a salt it's usually smaller, and in an alloy it also counts how the atoms share the space.", "Our own script averages the atoms' charges, and gives any maximum of the density on a bond between two like atoms of a non-metal or metalloid to those atoms.", "The remaining notes are on the crystal's structure and ground state.", "The gap in r²SCAN is typically 20 to 30% too narrow, by our tests."], "structure": {"cell": {"a": 9.015, "b": 5.385, "c": 4.701}, "sites": [["Li", "8b", 0.1663, 0.1585, 0], ["P", "4a", 0, 0.3448, 0.4982], ["O", "8b", 0.1397, 0.1932, 0.4161], ["N", "4a", 0, 0.385, 0.8425]], "relaxed_in": "r²SCAN", "starting_structure": "a calculated one from the Materials Project"}, "values": {"mean_charges_e": {"Li": 0.9, "P": 3.76, "O": -1.64, "N": -2.27}, "mean_basin_volumes_Å3": {"Li": 3.0, "P": 3.0, "O": 16.1, "N": 15.9}}, "ground_state": {"method": "r²SCAN", "program": "our DFT code", "energy_above_hull_meV_per_atom": 0, "magnetic_order": "none"}, "run_times": {"this_property": ["Our DFT code, r²SCAN single point with Bader charges (12 atoms, 336 k-points): 44 s on 4 vCPUs (Intel Xeon)."]}}